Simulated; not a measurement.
{"formula": "Cs3Nb2I9", "space_group": "P6_3/mmc", "property": "effective masses", "method": {"name": "r²SCAN+rVV10 without spin–orbit coupling or phonons, as the bare bands' conductivity masses, averaged over each edge's carriers at 300 K", "program": "The DFT code and BoltzTraP2 26.3.1"}, "notes": ["A carrier's mass is the harmonic mean over directions.", "The distance to the next band is the least at one k-point, among the states within 0.1 eV of the edge.", "The masses are averaged over magnetic domains.", "Spin–orbit coupling on its heavy atoms can change the masses markedly.", "Spin–orbit coupling splits a degenerate valence top, and can make the holes' density-of-states mass lighter.", "The moments are held in their order, which a real crystal may have lost at 300 K. Another order, even of nearly the same energy, can halve or double a heavy mass.", "Values are capped at 50 mₑ. A heavier mass is only rough, and the interpolation's noise can make it far too light.", "The remaining notes are on the crystal's structure and ground state.", "Without a U, the gap in r²SCAN+rVV10 of a compound with moments on an open d shell can be several times too narrow.", "r²SCAN+rVV10 can choose the wrong magnetic order, or give one to a crystal that really has none."], "caution": "Some of these results are doubtful; see the notes after them.", "values": {"electron_mass_mₑ": 22, "electron_masses_by_direction_mₑ": {"in the ab plane": 28, "along c": 15}, "electron_density_of_states_mass_mₑ": 10, "effective_density_of_conduction_states_at_300_K_per_cm3": 8e+20, "distance_to_the_next_conduction_band_of_its_spin_eV": 0.0, "hole_mass_mₑ": 3.0, "hole_masses_by_direction_mₑ": {"in the ab plane": 2.0, "along c": "over 50"}, "hole_density_of_states_mass_mₑ": 4.1, "effective_density_of_valence_states_at_300_K_per_cm3": 2.1e+20, "distance_to_the_next_valence_band_of_its_spin_eV": 0.0}, "structure": {"cell": {"a": 8.249, "c": 19.347}, "sites": [["Cs", "2b", 0, 0, 0.25], ["Cs", "4f", "1/3", "2/3", 0.0713], ["Nb", "4f", "1/3", "2/3", 0.6784], ["I", "6h", 0.492, 0.984, 0.25], ["I", "12k", 0.1716, 0.3432, 0.5919]], "relaxed_in": "r²SCAN+rVV10", "starting_structure": "a calculated one from the Materials Project"}, "ground_state": {"method": "r²SCAN+rVV10", "program": "dft", "energy_above_hull_meV_per_atom": 0, "magnetic_order": "antiferromagnetic"}, "notes_on_the_results": {"notes": ["Holes: 2.00 mₑ in the ab plane and 110 along c, with a harmonic mean of 2.98. Their density-of-states mass, with all bands and valleys, is 4.06 mₑ. Two bands of one spin meet at the edge, to within 5 meV.", "The gap of these bands, 0.59 eV, is well under HSE06's, 1.39, so their edges may be other states than the real ones, or have other shapes.", "The magnetic cell is twice as large as the crystal's primitive cell. That folds the bands, so the next band can be the same one, brought from another wavevector."], "on_the_method": {"known_error": "We have no test on magnets or on bands as narrow as its electrons', whose masses depend strongly on the functional, and whose real carriers often hop as small polarons."}}, "run_times": {"this_property": ["r²SCAN+rVV10 single point with band energies, 6 runs (56 atoms, 36 k-points, spin-polarised): from 2.7 min (bands at 12 k-points) to 19 min (bands at 160 k-points) on 16 vCPUs (AMD EPYC), summing to 80 min.", "BoltzTraP2, band interpolation and Boltzmann transport (56 atoms, 28 bands, 87 irreducible k-points): 3 s on 4 vCPUs (AMD EPYC).", "Together these used 21 vCPU-hours."]}}